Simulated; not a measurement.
{"formula": "LaIn2", "space_group": "Fd-3m", "property": "relaxed structure and formation energy", "method": {"name": "r²SCAN", "program": "dft", "known_error": "On alloys and other crystals with few anions or none in our tests, it missed measured formation enthalpies by 0.05 eV per atom and volumes by 1.5% on average. Its competing phases and elements may have used any of our builds. Put on one zero, their energies agreed within 0.13 meV per atom in nine of ten, but about one magnetic run in fifty ended in another state."}, "notes": ["A learned potential took the relaxation's first steps, and DFT finished it. No distortion of lower symmetry was looked for, except any that an order of spins or orbitals brings, so the crystal may be unstable against one.", "The hull is built from a list of measured and predicted phases of these elements, in the same method. Most of those were relaxed by a learned potential and then loosely by DFT, which in a few left the potential's cell as it was.", "The states at the Fermi level are averaged over about 0.1 eV.", "The formation energy is relative to double hcp La and tetragonal In."], "structure": {"origin_choice": 2, "cell": {"a": 8.684}, "sites": [["La", "8a", 0.125, 0.125, 0.125], ["In", "16d", 0.5, 0.5, 0.5]], "relaxed_in": "r²SCAN", "before_relaxation": {"source": "a calculated one from the Alexandria database", "space_group": "Fd-3m", "origin_choice": 2, "cell": {"a": 8.711}, "sites": [["La", "8a", 0.125, 0.125, 0.125], ["In", "16d", 0.5, 0.5, 0.5]]}}, "values": {"formation_energy_eV_per_atom": -0.628, "energy_above_hull_meV_per_atom": 42, "cohesive_energy_eV_per_atom": 3.54, "band_gap_eV": 0.0, "states_at_fermi_level_per_eV_per_atom": 0.66, "unenhanced_sommerfeld_coefficient_mJ_per_K2_per_mol_of_atoms": 1.55, "density_g_per_cm3": 7.48, "volume_Å3_per_atom": 27.28, "magnetic_order": "none", "dimensions_of_bonding": 3, "is_polar": false, "nearest_neighbours_Å": {"In–In": 3.07, "La–In": 3.6}, "neighbours": {"La": "12 In at 3.60 Å and 4 La at 3.76 Å", "In": "6 In at 3.07 Å and 6 La at 3.60 Å [icosahedron]"}, "lowest_mixture_of_other_formulas": [{"formula": "La3In5", "space_group": "Cmcm", "share_of_atoms": 0.667, "formation_energy_eV_per_atom": -0.686, "structure_is_by_analogy": true}, {"formula": "LaIn3", "space_group": "P6_3/mmc", "share_of_atoms": 0.333, "formation_energy_eV_per_atom": -0.598, "structure_is_by_analogy": true}], "energy_above_that_mixture_meV_per_atom": 29}, "notes_on_the_results": {"notes": ["The crystal lies 42 meV per atom above another structure of this formula, one from the Materials Project in space group Imma. That structure has a formation energy of −0.670 eV per atom and 28.4 Å³ per atom, and is listed with 6 atoms in its primitive cell. On its own mesh of k-points, that structure's gap is zero in r²SCAN. The Materials Project or the COD lists a sample in that space group.", "The relaxed crystal is itself among the listed phases, one built by analogy with a form of LaAl₂.", "No lower state came from starting with parallel or opposed spins."]}, "run_times": {"relaxation_and_ground_state": ["The learned potential PET-MAD, first guess at the structure, which DFT may not use (6 atoms): 12 s on 4 vCPUs (Intel Xeon).", "r²SCAN single point, 10 runs: from 4 s (6 atoms, 6×6×6 k-mesh, light settings) to 21 s (12 atoms, 108 k-points, spin-polarised, light settings) on 4 vCPUs (Intel Xeon), summing to 2.2 min.", "r²SCAN relaxation (6 atoms, 6×6×6 k-mesh, 4 steps): 9 s on 4 vCPUs (Intel Xeon).", "r²SCAN single point with band energies (6 atoms, 7×7×7 k-mesh, bands at 68 k-points): 10 s on 4 vCPUs (Intel Xeon).", "Together these used 11 vCPU-minutes."]}}